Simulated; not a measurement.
{"formula": "BaNiGa", "space_group": "P2_13", "property": "plasma frequency and Fermi velocity", "method": {"name": "r²SCAN", "program": "The DFT code and BoltzTraP2 26.3.1", "known_error": "In our tests on 28 metals, its plasma frequencies missed the measured ones by 13% in the median and were mostly too high, most of all in the magnets Fe and FeSn, at 1.7 and 2.6 times the measured."}, "notes": ["BoltzTraP2 interpolated the bands from 48 irreducible k-points. The sums over the Fermi surface are at 300 K, without spin–orbit coupling. The plasma frequency is Drude's, unscreened. All electrons are taken to have one mean free path λ, which isn't calculated. Correlations that make electrons heavier are left out."], "structure": {"cell": {"a": 6.657}, "sites": [["Ba", "4a", 0.3425, 0.3425, 0.3425], ["Ni", "4a", 0.0922, 0.0922, 0.0922], ["Ga", "4a", 0.6485, 0.6485, 0.6485]], "relaxed_in": "r²SCAN", "starting_structure": "a calculated one, made by putting other elements into a structure from the Materials Project or the Crystallography Open Database and relaxing it with the learned potential PET-OMat"}, "values": {"plasma_frequency_eV": 2.86, "rms_fermi_velocity_1e5_m_per_s": 3.35, "resistivity_times_mean_free_path_1e-16_ohm_m2": 21.5}, "ground_state": {"method": "r²SCAN", "program": "dft", "energy_above_hull_meV_per_atom": 28, "magnetic_order": "none"}, "notes_on_the_results": {"notes": ["On their own k-mesh, these sums have 0.68 states per eV and atom at the Fermi level.", "The remaining notes are on the crystal's structure and ground state.", "Another structure of this formula, one built by analogy with a form of LaNiGa, in space group P2_1/c, lies 27 meV per atom below the crystal."]}, "run_times": {"this_property": ["r²SCAN single point with band energies (12 atoms, 250 k-points, bands at 22 k-points): 30 s on 4 vCPUs (AMD EPYC).", "r²SCAN single point with band energies, 2 runs (12 atoms, 250 k-points): 15 s (bands at 48 k-points) and 32 s (bands at 320 k-points) on 16 vCPUs (AMD EPYC).", "BoltzTraP2, band interpolation and Boltzmann transport, 2 runs (12 atoms, 6 bands): 2 s (22 irreducible k-points) and 2 s (48 irreducible k-points) on 4 vCPUs (AMD EPYC).", "Together these used 15 vCPU-minutes."]}}